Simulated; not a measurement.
{"formula": "Mg2Mo3O8", "space_group": "P6_3mc", "property": "surface energy and band edges", "of": {"face": "(1 0 -1 3)", "terminations": ["O (out of MgO), with O (out of Mo2O3) at 0.15 Å, Mg at 0.48 Å, 2 Mo (out of MgMo2) at 0.78 Å, O at 1.14 Å, O at 1.22 Å, MgO at 1.35 Å, MoO4 (out of MoO5) at 1.66 Å and Mo at 1.99 Å beneath it as cut", "O (out of MoO5), with Mg (out of MgMo2) at 0.84 Å, 2 O at 1.39 Å, Mo2O2 (out of Mo2O3) at 1.50 Å, Mg (out of MgO) at 1.67 Å and 2 O at 1.84 Å beneath it as cut"]}, "method": {"name": "r²SCAN+U (U = 2.7 eV on Mo) on a slab", "program": "dft"}, "notes": ["The cut isn't flat, but goes round some atoms.", "The cut breaks 8.7 Mg–O (1.96 to 2.11 Å) and 6.8 Mo–O (2.08 to 2.15 Å) bonds per nm², for the two new faces together.", "The slab's two sides differ, so its energy and stress are their means, and any pair of numbers is in the order of the terminations.", "With a U, the d or f electrons at a face may have several states, and no other was sought.", "The slab is bare and stoichiometric. A learned potential (PET-OMat) chose its cut.", "The remaining notes are on the crystal's structure and ground state.", "In our tests on oxides, the gap in r²SCAN with a U missed measured ones by 0.5 eV on average, and was about as often too wide as too narrow.", "A U works against bonds between atoms of Mo or W, and favours moments in their place: in our tests with r²SCAN, it removed the pairs of MoO₂'s measured structure, and took the real La₂Mo₂O₇ from 9 to 67 meV per atom above the hull. This crystal has such bonds, so its energy above the hull is probably too high."], "caution": "Some of these results are doubtful; see the notes after them.", "structure": {"cell": {"a": 5.764, "c": 9.909}, "sites": [["Mg", "2b", "1/3", "2/3", 0], ["Mg", "2b", "1/3", "2/3", 0.4347], ["Mo", "6c", 0.1456, 0.8544, 0.6964], ["O", "2a", 0, 0, 0.0532], ["O", "2b", "1/3", "2/3", 0.8021], ["O", "6c", 0.1678, 0.8322, 0.3129], ["O", "6c", 0.4873, 0.5127, 0.5801]], "relaxed_in": "r²SCAN+U (U = 2.7 eV on Mo)", "starting_structure": "a measured one from the Crystallography Open Database", "slab": {"atoms": 182, "thickness_A": 19.3, "surface_cell": {"a": 5.76, "b": 18.19, "gamma": 80.9}}}, "values": {"mean_surface_energy_J_per_m2": null, "ionisation_energy_eV": null, "electron_affinity_eV": null}, "ground_state": {"method": "r²SCAN+U", "program": "dft", "energy_above_hull_meV_per_atom": 68, "magnetic_order": "none"}, "notes_on_the_results": {"notes": ["As cut, the slab has an electric field inside, from a polar cut or from charge that passes between its sides, and it wasn't relaxed. Another termination of this face needn't have one. Such a field tilts a slab's levels, and makes its energy depend on its thickness. So its figures are unreliable, and none is given as a value."], "on_the_method": {"known_error": "None applies, since it gives no value."}}, "run_times": {"this_property": ["The learned potential PET-OMat, first guess at the structure, which DFT may not use (26 atoms): 12 s on 4 vCPUs (AMD EPYC).", "The learned potential PET-OMat, screening and relaxations of candidate slabs, 6 runs: from 12 s (at most 128 atoms) to 6.1 min (at most 200 atoms, 7 faces) on 16 vCPUs, summing to 16 min.", "r²SCAN+U single point, 12 runs: from 12 s (26 atoms, 72 k-points) to 15 min (78 atoms, 100 k-points, cell with vacuum) on 16 vCPUs, summing to 51 min.", "r²SCAN+U single point, 3 runs (26 atoms): from 15 s (48 k-points) to 51 s (105 k-points) on 4 vCPUs (AMD EPYC), summing to 1.7 min.", "r²SCAN+U single point, 7 runs (cell with vacuum): from 38 min (182 atoms, 8 k-points) to 3.0 h (182 atoms, 30 k-points) on 32 vCPUs, summing to 13 h.", "r²SCAN+U single point, with its SCF unconverged, 6 runs (cell with vacuum): from 18 min (156 atoms, 8 k-points) to 80 min (156 atoms, 40 k-points) on 32 vCPUs, summing to 4.4 h.", "r²SCAN+U single point, out of memory, 2 runs (156 atoms, 40 k-points, cell with vacuum): 28 to 62 s each on 32 vCPUs.", "r²SCAN+U relaxation in a fixed cell, 4 runs (cell with vacuum): from 6.8 min (78 atoms, 6 k-points, 10 steps) to 37 min (130 atoms, 12 k-points, 7 steps) on 16 vCPUs (AMD EPYC), summing to 86 min.", "r²SCAN+U single point with band energies, 2 runs (130 atoms, 15 k-points, bands at 18 k-points, cell with vacuum): 6.3 to 10 min each on 32 vCPUs (AMD EPYC).", "r²SCAN+U single point with band energies (26 atoms, 48 k-points, bands at 1 k-point): 18 s on 4 vCPUs (AMD EPYC).", "HSE06 single point with band energies (26 atoms, 48 k-points, bands at 1 k-point): 38 s on 16 vCPUs (AMD EPYC).", "HSE06 single point, 2 runs (78 atoms, 6 k-points, cell with vacuum): 21 to 26 min each on 16 vCPUs (AMD EPYC).", "Together these used 625 vCPU-hours.", "These runs were for 7 cuts of its faces together."]}}